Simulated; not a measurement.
{"formula": "CaLa2In", "space_group": "P4/mmm", "property": "optical response and colour of a metal", "method": {"name": "r²SCAN", "program": "dft", "known_error": "In our tests on 21 metals, its reflectance near 633 nm missed the measured one by 4 percentage points in the median, but by 19 to 28 in copper, TiN and AuAl₂, and in an earlier test by 38 in VN."}, "notes": ["The spectrum is that of independent particles, without local fields or spin–orbit coupling. The free electrons' damping isn't calculated, but taken as 0.1 eV. The transitions between bands are smeared by 0.1 eV, and their lifetimes, which would smooth peaks and dips, are left out.", "A reflectance is a flat surface's at normal incidence, and the colour is that of its mirror reflection in daylight. They and ε are means over polarisations. The film is free-standing and has that mean ε, and the sunlight is AM1.5G. The sphere is far smaller than the wavelength, and a value for a range is a mean over photon energy. The dip is the lowest clear local minimum from 390 to 750 nm, and its place is only rough.", "r²SCAN misplaces the f levels of La, so the transitions from or to them are unreliable.", "The lowest plasmon is taken as the first energy at which ε₁ rises through zero with an ε₂ under 2, or under 5 if that zero is sharp. The strongest peak of energy loss can lie far higher. Over 8 eV ε₁ often grazes zero, so the plasmon can be many eV wide, and another zero could have counted. Its energy hasn't been tested against measurement."], "values": {"unscreened_plasma_energy_of_free_electrons_eV": 2.9, "least_unscreened_plasma_energy_over_polarisations_eV": 1.9, "polarisation_of_plasmon_and_onset": "across c", "lowest_plasmon_eV": 10.74, "interband_onset_eV": null, "reflectance_percent": {"450 nm": 53, "550 nm": 58, "633 nm": 56, "650 nm": 58}, "permittivity_at_633_nm": {"ε1": -4.4, "ε2": 16}, "dip_in_reflectance": {"wavelength_nm": 610, "reflectance_percent": 55}, "interband_ε2": {"0.5 eV": 49, "0.75 eV": 39, "1 eV": 38, "1.25 eV": 35, "1.5 eV": 26, "2 eV": 16, "3 eV": 7.3, "5 eV": 6.8}, "plasmonic_quality_−ε1/ε2_at_633_nm": 0.28, "colour_CIELAB": {"L*": 80, "a*": -4, "b*": 4, "C*": 5}, "sunlight_absorbed_by_an_opaque_piece_percent": 40, "daylight_through_a_10_nm_film_percent": 28, "width_of_hyperbolic_range_eV": 0.0, "absorption_of_a_small_sphere_in_water_um2_per_um3": {"400 to 700 nm": 24, "700 to 1350 nm": 5.0}, "mean_interband_ε2_from_800_to_2500_nm": 36}, "structure": {"cell": {"a": 5.102, "c": 5.073}, "sites": [["Ca", "1a", 0, 0, 0], ["La", "2e", 0, 0.5, 0.5], ["In", "1c", 0.5, 0.5, 0]], "relaxed_in": "r²SCAN", "starting_structure": "a calculated one from the Alexandria database"}, "ground_state": {"method": "r²SCAN", "program": "dft", "energy_above_hull_meV_per_atom": 94, "magnetic_order": "none"}, "notes_on_the_results": {"notes": ["The free electrons' plasma energy is 2.90 eV (3.3 across c and 1.9 along c). The plasmon is given for light polarised across c, where the crystal conducts best. That polarisation's ε₁ first rises through zero at 0.68 eV, but with an ε₂ of 41 that is too damped to count as a plasmon. The lowest zero that is sharp, or has little loss, is the plasmon at 10.74 eV.", "Up to 8 eV, the mean ε₂ of the transitions between bands has a local peak of 9.2 at 3.5 eV. For light polarised across c, the ε₂ of the transitions between bands is already over 1 at 0.3 eV, the lowest energy that is looked at, so no onset is given. A clear window, in which it stays under 1 just above the plasmon, is looked for only where the plasmon lies under 5 eV.", "At 633 nm, depending on the polarisation, it reflects 57% across c and 55% along c, a contrast of 2 points.", "Between 0.5 and 5 eV, a small sphere of it in water absorbs with its most prominent peak at 3.16 eV, where its cross-section for each volume is 49 μm² per μm³ and ε is −2.5 + 5.9i for the polarisation that absorbs most. By 5 eV that cross-section has risen further, to 73. The sphere's plasmon needs ε₁ near −3.5 and a small ε₂.", "From 0.3 eV, the lowest energy that is looked at, to 0.68 eV, ε₁ is negative for one polarisation and positive for another, and that is the widest of several such stretches. But to count as hyperbolic it has to be larger in size than ε₂ in both, and no such range is 0.05 eV wide. Within that stretch it comes nearest at 0.38 eV, where ε is −33 + 76i across c and 13 + 66i along c."]}, "run_times": {"this_property": ["r²SCAN single point with independent-particle optics (4 atoms, 432 k-points, 88 bands, k·p interpolation between the k-points): 48 s on 4 vCPUs (Intel Xeon)."]}}